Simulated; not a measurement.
{"formula": "TbNi2Si2", "space_group": "I4/mmm", "property": "orbital make-up of the electronic states", "method": {"name": "r²SCAN, with Löwdin's projections of the states", "program": "our DFT code", "known_error": "In our tests on 61 crystals, our DFT code and VASP agreed within 0.05 eV on a centre and 1 point on a share nine times in ten, but another choice of orbitals often changes a share by 10 to 60% of itself, and typically moves a centre by 0.1 eV, or by 0.3 for an early metal's d and 0.7 for a metal's p."}, "notes": ["Our DFT code projects the states on free atoms' orbitals, made orthogonal by Löwdin's method, and our own script averages over energy, so counts and shares are approximate.", "A shell's centre is the mean energy of the middle 80% of its filled states, over all its element's atoms, and its marks are the means around their 10% and 90% points. Its count includes its share of the bonds, so a formally empty shell has one too.", "Energies are from the Fermi level, and states are counted down to −12 eV, or −17 for Tb 5d and Si 3p. A shell may have gaps between its marks, so its centre is a mean and needn't be a level. Weight in a distant band can pull a mark far out, and the centre too.", "Densities of states are of both spins, and are converged to about 5%, except beside narrow peaks and in dips. Those at the Fermi level are averaged over about 0.1 eV, so beside a steep edge they take in its tail.", "The rest of the states lies in shells that aren't named, such as most elements' outer s, or in no orbital, as between the atoms. Most metals' empty p shells aren't projected on, so their neighbours' counts and shares take in part of that weight.", "The d shell of Tb is wide enough to take in part of the neighbours' states, so its weight in the filled states and at the Fermi level can be too high.", "The remaining notes are on the crystal's structure and ground state.", "Tb is calculated as trivalent, with its 4f electrons held in the core, so their moment and levels are left out. Its PAW file is pslibrary's, regenerated with an added f projector that was set by agreement with VASP."], "structure": {"cell": {"a": 3.953, "c": 9.487}, "sites": [["Tb", "2a", 0, 0, 0], ["Ni", "4d", 0, 0.5, 0.25], ["Si", "4e", 0, 0, 0.3718]], "relaxed_in": "r²SCAN", "starting_structure": "a measured one from the Crystallography Open Database"}, "values": {"filled_shells": {"Tb 5d": {"electrons_per_atom": 2.3, "centre_eV": -2.93, "lower_mark_eV": -8.2, "upper_mark_eV": -0.3}, "Ni 3d": {"electrons_per_atom": 8.9, "centre_eV": -2.34, "lower_mark_eV": -3.8, "upper_mark_eV": -0.9}, "Si 3p": {"electrons_per_atom": 3.0, "centre_eV": -3.64, "lower_mark_eV": -6.5, "upper_mark_eV": -1.0}}, "states_at_the_fermi_level_per_eV_per_atom": 0.6, "mean_states_per_eV_per_atom_in_ranges_from_the_fermi_level": {"−1.5 to 0 eV": 0.69, "−0.3 to 0 eV": 0.72, "0 to 0.3 eV": 0.48, "0 to 1.5 eV": 0.33}, "shares_at_the_fermi_level_percent": {"Ni 3d": 49, "Tb 5d": 22, "Si 3p": 21, "the rest": 8}, "states_at_the_fermi_level_per_eV_per_atom_of_its_element": {"Tb 5d": 0.66, "Ni 3d": 0.73, "Si 3p": 0.32}}, "ground_state": {"method": "r²SCAN", "program": "our DFT code", "energy_above_hull_meV_per_atom": 0, "magnetic_order_without_4f_moments": "none"}, "notes_on_the_results": {"notes": ["Within 1.5 eV of the Fermi level the density of states, per eV and atom and averaged over about 0.1 eV, is highest (1.00) at −0.40 eV. It stays above half of that from −0.78 to +0.13 eV. Within 1.5 eV of the Fermi level it is lowest (0.16) at the upper end of that range."]}, "run_times": {"this_property": ["Our DFT code, r²SCAN single point with density of states (5 atoms, 10×10×10 k-mesh, 18×18×18 k-mesh for the density of states): 36 s on 4 vCPUs (Intel Xeon)."]}}